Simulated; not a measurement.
{"step": "Ni(Cp)* + H* → Ni* + CpH*", "abbreviations": {"CpH": "cyclopentadiene, C5H6", "Cp": "cyclopentadienyl, C5H5"}, "face": "NiSi₂(111)", "about": "Part of a network of reactions for the thermal atomic layer deposition of NiSi2 on itself. The slab was cut from the crystal at rev-vdW-DF2's lattice (a = 5.437 Å), and is 10.9 Å thick, with its lowest 50% of atoms held and Si outermost. In rev-vdW-DF2 it had the lowest surface energy of 18 endings of 9 low-index faces that aren't polar, each in its smallest cell, at chemical potentials midway between those of the film's equilibria with its two neighbouring solids. In rev-vdW-DF2's tests of this slab with Cl, CO and an adatom, a finer k-mesh than the energies' moved an energy of adsorption by up to 0.02 eV (2.5%), a wider cell (where the site was the same) by 0.009 eV (1.1%), and more held layers by 0.01 eV (1.2%), where the percentages are of those energies' mean size.", "method": "Plane-wave PAW DFT in our DFT code. rev-vdW-DF2 made the structures and vibrations, from starts that learned potentials proposed, and r²SCAN+rVV10, optB88-vdW and RPBE are single points on those structures. optB88-vdW is close kin to rev-vdW-DF2, so their agreement shows little, and RPBE has no dispersion, so it binds large fragments too weakly. A star marks what is adsorbed. Each fragment is alone in its cell on a clean face, where a film that grows is crowded and rough. Energies are electronic, with no zero-point energy unless they say so. The slab is Ni36Si72, with its lowest 54 atoms held, in a cell of 1.15 nm² by 27.5 Å, with a dipole correction. Its k-mesh is 2×2 shifted for structures and 3×3 shifted for energies, which are extrapolated from a Gaussian smearing of 0.2 eV. Each energy had a search for lower electronic states. rev-vdW-DF2's also tested for a magnet, and the other methods have spin only where it found one. Wavenumbers are with the slab held still, so by the reduced mass the stretch of a bond to one of its atoms is too low, by up to about half where that atom is much the lighter. Reactants and products are each at their lowest found, and apart, from runs that aren't among those timed here. Atoms count as bonded within 1.22 times the sum of their covalent radii plus 0.1 Å, and hollows of different stacking aren't told apart.", "search": "The learned potential PET-MAD began 32 scans, and refined the lowest, which it also tried at 24 other places. Another learned potential climbed from 32 copies of the lowest tops. DFT tried 1 of the lowest paths, and a lower one may exist. Moves between sites and conformers are taken to be faster than the step. One calculator jumped between all these structures, which is the likely cause of any warning on its trajectory's energy.", "known_errors": ["Against 15 barriers of small molecules on Ru, Rh, Ir and NiAl, derived from measurements (three are those of functionals that match molecular beams, one of them RPBE), the mean absolute error was 0.41 eV (46% of the mean size) in rev-vdW-DF2, 0.50 (55%) in r²SCAN+rVV10, 0.35 (39%) in optB88-vdW and 0.16 (18%) in RPBE. On average rev-vdW-DF2 put the 7 from the gas 0.56 eV (77%) too low, the 5 splittings on the surface 0.29 eV (31%) too low and the 3 recombinations 0.28 eV (22%) too high. In rev-vdW-DF2, 29 differences between them of over 0.2 eV (0.87 on average) were 58% off, and 86% had the right sign. So rev-vdW-DF2 missed our pass mark (0.2 eV and 25%, with differences under 50% off and 85% right in sign). RPBE met it. Trends between faces are barely tested. No measured case had a halogen, a precursor or a large ligand, or was on Mo or a silicide.", "In all 26 whole reactions that were checked against tabulated enthalpies (of metal halides, carbonyls and RuO₄), all four methods put the way from the gaseous precursor to the film too far uphill, by a mean 1.6 to 1.9 eV a molecule (47% to 57% of the mean size). Their spread doesn't show this error, and how it's shared among the steps is unknown.", "A random 162 steps were searched again on PET-MAD alone, about three times as hard and from another seed. In rev-vdW-DF2 its top was over 0.1 eV lower (about 14% of a typical barrier) in 24, and that much higher in 11. Only 10 of the lower ones were converged saddles that lead to the products, and those were at most 0.5 eV lower.", "As a test of the program alone, VASP made r²SCAN+rVV10 single points on the same structures for 1099 steps of smaller fragments without spin. Its barriers differed from our DFT code's by a mean 0.004 eV (0.6% of their mean size), and by at most 0.03."], "outcome": "The top is a saddle that was converged on DFT's forces, with a negative curvature along its mode. DFT relaxations from its two sides gave the structures before and after it. Those could stop at 0.05 eV/Å, so either may be a shelf and no true minimum. It's the highest point of a path of several stages, not all of which DFT followed.", "top_above_the_reactants_eV": {"r²SCAN+rVV10": 1.55, "optB88-vdW": 1.32, "RPBE": 1.41}, "reaction_energy_eV": {"rev-vdW-DF2": -0.08, "r²SCAN+rVV10": -0.03, "optB88-vdW": -0.08, "RPBE": -0.07, "range": "0.05 eV, of values near zero (0.05 eV without RPBE)", "signs": "too near zero to tell"}, "rates": {"about": "By transition-state theory, at kT/h over the highest in free energy of the top and the two sides, with no tunnelling, diffusion or count of equivalent paths. Where two fragments meet, a constant is per site, and is to be multiplied by both coverages. The adsorbate's atoms vibrate harmonically on a rigid slab, with imaginary modes and those under 50 cm⁻¹ raised to that, which understates the entropy of what is loosely bound.", "°C": [200, 300, 400], "forward": {"rev-vdW-DF2_zero_point_change_to_the_top_eV": 0.07, "rev-vdW-DF2_prefactor_over_the_top_at_300_°C_per_s": "8.6e+11", "log10_rate_constant_per_s": {"rev-vdW-DF2": [-3.1, -0.5, 1.3], "r²SCAN+rVV10": [-5.3, -2.3, -0.2], "optB88-vdW": [-2.9, -0.3, 1.5], "RPBE": [-3.8, -1.1, 0.8], "range": [2.4, 2.0, 1.7], "range_without_RPBE": [2.4, 2.0, 1.7]}}, "backward": {"rev-vdW-DF2_zero_point_change_to_the_top_eV": -0.05, "rev-vdW-DF2_prefactor_over_the_top_at_300_°C_per_s": "5.8e+12", "log10_rate_constant_per_s": {"rev-vdW-DF2": [-2.0, 0.6, 2.5], "r²SCAN+rVV10": [-3.5, -0.7, 1.4], "optB88-vdW": [-1.6, 0.9, 2.7], "RPBE": [-2.6, 0.1, 2.0], "range": [1.9, 1.6, 1.3], "range_without_RPBE": [1.9, 1.6, 1.3]}}}, "in_rev-vdW-DF2": {"apart": {"Ni(Cp)*": "Ni to 3 Ni and 4 Si; C to 1 Si", "H*": "H to 1 Si", "Ni*": "Ni to 3 Ni and 4 Si", "CpH*": "C to 1 Si (×2)"}, "along_the_path": {"before": {"eV_against_the_top_on_the_structures_mesh": -0.21, "parting_Ni1–C4_Å": 1.94, "forming_C8–H12_Å": 1.1, "bonded": "Ni to 1 Ni and 3 Si; C to 1 Si (×2)"}, "top": {"eV_against_the_top_on_the_structures_mesh": 0.0, "parting_Ni1–C4_Å": 2.31, "forming_C8–H12_Å": 1.1, "bonded": "Ni to 1 Ni and 3 Si; C to 1 Si (×2)"}, "after": {"eV_against_the_top_on_the_structures_mesh": -1.43, "parting_Ni1–C4_Å": 3.77, "forming_C8–H12_Å": 1.1, "bonded": "Ni to 3 Ni and 4 Si; C to 1 Si (×2)"}}, "at_the_top": {"bonds_to_the_slab_Å": {"Ni1–Si(s)": [2.21, 2.3, 2.83], "Ni1–Ni(s)": [2.45], "C6–Si(s)": [1.99], "C10–Si(s)": [2.03]}, "own_bonds_Å": {"Ni1–C4": 2.31, "C2–C4": 1.37, "C4–C6": 1.51, "C6–C8": 1.55, "C2–C10": 1.49, "C8–C10": 1.55}, "bader_charge_e": -1.1, "bader_charges_e": {"Ni1": -0.07, "C2": -0.04, "C4": -0.1, "C6": -0.54, "C8": 0.04, "C10": -0.49}, "work_function_eV": {"clean": 4.74, "with_it": 4.08}, "d_band_centre_of_the_bonded_atoms_when_clean_eV": -2.67, "largest_move_of_a_slab_atom_Å": 0.22, "wavenumbers_cm-1": "112i 85 137 158 179 203 241 314 352 476 588 679 722 779 838 863 905 917 959 980 1017 1025 1057 1144 1161 1216 1234 1289 1415 1456 2720 2914 2958 2960 2964 3107", "structure_Å": "Ni1 0.00 0.00 1.18; C2 -0.41 -2.94 2.33; H3 0.65 -3.06 2.57; C4 -1.06 -1.73 2.27; H5 -0.66 -0.80 2.76; C6 -2.53 -1.94 1.98; H7 -3.19 -1.27 2.55; C8 -2.70 -3.43 2.38; H9 -2.85 -3.48 3.47; C10 -1.33 -4.08 2.06; H11 -1.11 -4.96 2.68; H12 -3.55 -3.93 1.90; Si(s) 0.79 0.63 -1.47; Ni(s) -1.15 -0.52 -0.92; Si(s) 0.78 -1.63 -0.09; Si(s) -1.12 1.66 0.05; Si(s) -2.97 -1.64 0.06; Si(s) -1.15 -4.79 0.17"}}, "run_times": ["a search for a fragment's poses with the learned potential PET-MAD (119 atoms): 1,208 s on 16 vCPUs (AMD EPYC).", "a search for a step's saddles with the learned potential PET-MAD (120 atoms): 5,502 s on 16 vCPUs (AMD EPYC).", "rev-vdW-DF2 search for a saddle and its ends in our DFT code, with the learned potential PET-MAD choosing the steps (120 atoms): 784 s on 16 vCPUs (AMD EPYC).", "rev-vdW-DF2 relaxation of a slab in our DFT code (108 atoms): 33 s on 16 vCPUs (AMD EPYC).", "rev-vdW-DF2 single point on a slab in our DFT code, with a search for lower electronic states, 3 runs (108 to 120 atoms): 26 to 305 s each on 16 vCPUs (AMD EPYC).", "r²SCAN+rVV10 single point on a slab in our DFT code, with a search for lower electronic states, 2 runs (108 to 120 atoms): 128 to 162 s each on 16 vCPUs (AMD EPYC).", "optB88-vdW single point on a slab in our DFT code, with a search for lower electronic states, 2 runs (108 to 120 atoms): 47 to 92 s each on 16 vCPUs (AMD EPYC).", "RPBE single point on a slab in our DFT code, with a search for lower electronic states, 2 runs (108 to 120 atoms): 39 to 45 s each on 16 vCPUs (AMD EPYC).", "searches for saddles and their ends with a learned potential, and not DFT (120 atoms): 35 s on one shared H100.", "rev-vdW-DF2 force constants of an adsorbate by finite differences in our DFT code, 2 runs (120 atoms): 613 to 752 s each on 16 vCPUs (AMD EPYC)."]}